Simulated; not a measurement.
{"material": "amorphous SiO₂/largely crystalline HfO₂ with an oxide layer of 75% Ba and 25% Ca", "family": "dipole layers between amorphous silica and largely crystalline hafnia", "design": {"dopant": "Ca", "codopant": "Ba", "share": 75}, "added_cations_1e14_per_cm2": {"Ba": 5.44, "Ca": 1.81}, "method": "Learned potentials made this structure. NEP89 quenched the two films, and PET-MAD relaxed them, and then, with every mass set to 25 u, melted the middle of the stack at 5000 K, held it at 3200 K for 4.5 ps, cooled it to 1400 K in 9 ps and then to 100 K, and relaxed it. r²SCAN at 500 eV (PAW, Γ point, dipole correction) then relaxed it for up to 12 steps, towards 0.12 eV/Å. Atoms tagged 0 stayed where the potentials put them, and those tagged 2 moved as one body. The undoped stacks' and crystalline oxides' values were calculated beforehand in the DFT code, with the same PAW files. A threshold shift is the vacuum step of a blank, which is the same stack with a layer of HfO₂, less this stack's.", "check_against_measurements": "This method missed its check: for six elements, differences between mean shifts were 0.32 V off, where 0.25 was allowed and predicting no change gives 0.44. That supports a large change's direction, and not its size. The other quantities are unchecked. No measured shift was compared for Ba. No measured shift was compared for Ca.", "limits": "There is no silicon channel, gate metal or fixed charge, and the layer was put at the interface by hand. The potentials have no explicit long-range electrostatics. PET-MAD's energies favour large dipoles more than r²SCAN's do, so it probably exaggerates differences between layers. The slab's free faces can set its gap. The melt's height is fixed by an assumed volume for each oxide, which the added thickness mostly repeats.", "note": "This is one small glass. Its step scatters from glass to glass by 0.6 to 1.2 V, depending on the layer, so only the mean of many is a prediction. A state's shares are as the DFT code divides it among the atoms, and another division would give other shares.", "zero_of_the_shifts": "The blank only adds HfO₂ to HfO₂, which should shift nothing, yet its vacuum step lies 0.26 ± 0.05 V from that of the stack with no layer, for an unknown cause. So the zero of these shifts is unsure by about that much, and those from the blank were mostly more negative than the measured ones.", "threshold_shift_of_all_cells_V": {"mean": -1.33, "standard_error": 0.085, "cells": 128, "mean_from_the_stack_with_no_layer": -1.065}, "r2SCAN": {"vacuum_step_hafnia_less_silica_eV": 0.391, "slab_gap_eV": 3.55, "highest_filled_state_shares": {"O": 0.95, "Si": 0.0, "Hf": 0.05, "Ca": 0.0, "Ba": 0.0}, "lowest_empty_state_shares": {"O": 0.67, "Si": 0.28, "Hf": 0.0, "Ca": 0.0, "Ba": 0.04}, "threshold_shift_V": -1.961, "largest_force_left_eV_per_angstrom": 0.075, "dopants": {"Ba": {"effective_coordination_number": 6.22, "oxygen_bond_angstrom": 2.728, "share_of_its_oxygens_on_Si": 0.53, "share_of_its_oxygens_on_Hf": 0.66}, "Ca": {"effective_coordination_number": 5.13, "oxygen_bond_angstrom": 2.32, "share_of_its_oxygens_on_Si": 0.44, "share_of_its_oxygens_on_Hf": 0.67}}, "Si_O_Si_bridges": 40, "oxygens_on_one_Si": 15, "O_O_bonds": 0}, "structure_from_the_learned_potentials": {"cell_angstrom": [10.5, 10.5, 29.0], "elements": "O Si Si O O Si Si O O Si O O O O O O Si Si O O O O O Si O O O O O Si O O Si Si Si O O O O O Si O Si O O Si O Si O O O O O O Si Si Si O Si O Si O O O O O Si Si Si O O O O O O O Hf O O Hf Hf O Hf O Hf O O Hf O O O Hf O O Hf O Hf O O Hf O O O O Hf O O O Hf Hf O O O Hf O Hf O Hf O O O Hf O Hf O Hf O O O Hf O O Hf O O Hf O Hf O O O Hf O O O Ca Ca Ba O Ba O O Ba O O O O Ba Ba Ba", "tags": "0111011010010010000011001111000001011000110100110100011000110100110110001221211212112121121222211112112222122112222121112112211212111221221121221111111111111111", "positions_angstrom": [[3.617, 1.126, 7.217], [1.611, 1.2, 10.668], [6.384, 2.912, 11.647], [7.655, 3.678, 12.21], [2.63, 7.328, 5.39], [7.276, 7.653, 11.488], [10.276, 4.909, 15.837], [6.095, 4.151, 5.627], [6.966, 9.261, 11.235], [1.507, 3.139, 6.013], [9.418, 0.23, 5.844], [1.701, 8.114, 9.752], [2.141, 4.634, 5.774], [0.182, 6.115, 5.836], [6.083, 3.014, 10.044], [10.441, 2.784, 5.68], [6.279, 2.517, 5.817], [1.749, 6.162, 6.166], [7.219, 9.412, 6.695], [8.988, 1.961, 7.767], [2.037, 10.227, 11.322], [1.343, 2.205, 11.871], [2.459, 2.173, 5.116], [8.832, 9.543, 6.796], [7.469, 7.286, 12.97], [4.036, 8.676, 10.67], [8.628, 7.348, 10.59], [2.103, 7.696, 12.355], [9.32, 8.074, 6.4], [2.61, 7.685, 8.486], [4.846, 8.746, 6.157], [6.202, 2.205, 7.416], [6.778, 5.261, 6.617], [7.663, 0.155, 11.64], [9.443, 6.507, 6.772], [0.4, 1.094, 9.58], [5.013, 3.241, 12.507], [1.699, 2.822, 7.608], [9.465, 6.393, 8.403], [7.808, 2.2, 5.365], [8.092, 10.199, 14.821], [5.982, 6.881, 10.789], [3.26, 8.761, 5.933], [6.466, 10.25, 15.175], [5.09, 1.649, 5.1], [9.194, 1.832, 6.142], [2.885, 1.676, 9.741], [2.408, 8.631, 11.132], [9.324, 9.931, 8.295], [0.131, 5.441, 10.743], [3.969, 6.852, 8.799], [2.619, 8.9, 7.411], [6.53, 4.688, 8.117], [8.539, 0.805, 10.416], [4.868, 3.404, 14.198], [3.077, 2.262, 8.244], [6.088, 8.315, 7.063], [6.265, 6.781, 6.573], [9.693, 6.367, 9.967], [0.634, 5.068, 17.204], [3.602, 1.123, 5.586], [9.367, 6.214, 15.562], [8.343, 5.433, 6.273], [1.749, 6.509, 7.774], [6.492, 1.256, 11.895], [8.372, 10.46, 13.114], [5.746, 3.326, 8.494], [9.412, 0.886, 9.004], [5.01, 7.68, 9.788], [5.972, 8.356, 8.696], [3.092, 10.142, 5.083], [4.138, 3.494, 8.344], [4.198, 8.399, 14.288], [0.323, 8.006, 21.893], [0.371, 9.757, 23.848], [9.467, 8.13, 18.286], [1.737, 9.755, 22.373], [2.607, 1.067, 18.888], [5.076, 6.025, 19.028], [6.986, 2.748, 22.392], [0.368, 7.908, 19.61], [5.575, 1.003, 21.903], [5.44, 1.205, 16.693], [7.726, 5.491, 17.798], [9.578, 4.499, 23.484], [9.364, 3.552, 15.886], [8.43, 9.753, 23.914], [0.785, 4.589, 19.302], [6.594, 6.823, 15.629], [8.097, 4.498, 22.105], [9.604, 3.441, 18.815], [6.986, 6.249, 22.391], [3.173, 9.753, 23.908], [8.432, 6.252, 23.913], [1.737, 2.754, 22.371], [6.985, 9.604, 20.295], [6.059, 7.834, 19.647], [6.564, 8.313, 17.755], [4.122, 8.387, 19.532], [6.989, 9.75, 22.387], [1.212, 9.735, 20.17], [4.09, 10.039, 16.618], [5.616, 2.748, 23.864], [5.57, 4.498, 21.905], [1.736, 6.255, 22.373], [2.852, 8.006, 22.089], [5.243, 0.55, 18.692], [8.101, 8.0, 22.1], [9.576, 8.001, 23.483], [8.159, 4.766, 19.544], [7.072, 2.864, 20.172], [5.572, 7.994, 21.905], [8.431, 2.748, 23.917], [9.578, 1.002, 23.482], [5.617, 6.247, 23.864], [3.304, 9.84, 18.452], [0.321, 4.504, 21.892], [7.153, 0.927, 19.498], [2.704, 4.638, 18.513], [9.813, 5.921, 19.76], [0.373, 2.754, 23.849], [9.217, 1.997, 17.189], [7.263, 1.524, 17.502], [4.319, 4.502, 23.486], [5.616, 9.751, 23.854], [3.264, 6.586, 18.605], [1.744, 6.383, 20.134], [2.854, 1.003, 22.087], [8.667, 8.856, 15.46], [4.319, 8.002, 23.486], [7.194, 6.342, 20.366], [0.733, 4.696, 14.526], [0.647, 1.108, 19.561], [2.85, 4.507, 22.09], [0.372, 6.252, 23.85], [8.261, 7.402, 16.862], [0.325, 1.008, 21.892], [4.321, 1.001, 23.484], [1.889, 8.219, 18.148], [1.424, 2.862, 20.256], [8.103, 1.001, 22.097], [5.272, 8.283, 15.866], [3.174, 2.754, 23.9], [3.174, 6.256, 23.905], [9.137, 0.816, 19.118], [5.66, 5.066, 16.85], [7.613, 5.476, 14.072], [9.671, 2.543, 13.349], [4.781, 2.936, 17.287], [4.401, 10.498, 13.058], [3.933, 6.967, 16.703], [4.529, 1.89, 14.804], [2.284, 4.72, 12.158], [8.92, 0.977, 15.388], [3.595, 4.367, 14.392], [0.552, 1.426, 17.497], [6.216, 3.938, 14.871], [2.375, 3.013, 16.368], [4.25, 3.023, 19.85], [1.954, 7.323, 14.97]]}, "structure_after_r2SCAN": {"cell_angstrom": [10.5, 10.5, 29.0], "elements": "O Si Si O O Si Si O O Si O O O O O O Si Si O O O O O Si O O O O O Si O O Si Si Si O O O O O Si O Si O O Si O Si O O O O O O Si Si Si O Si O Si O O O O O Si Si Si O O O O O O O Hf O O Hf Hf O Hf O Hf O O Hf O O O Hf O O Hf O Hf O O Hf O O O O Hf O O O Hf Hf O O O Hf O Hf O Hf O O O Hf O Hf O Hf O O O Hf O O Hf O O Hf O Hf O O O Hf O O O Ca Ca Ba O Ba O O Ba O O O O Ba Ba Ba", "tags": "0111011010010010000011001111000001011000110100110100011000110100110110001221211212112121121222211112112222122112222121112112211212111221221121221111111111111111", "positions_angstrom": [[3.617, 1.126, 7.217], [1.606, 1.246, 10.646], [6.456, 3.126, 11.584], [7.696, 4.015, 11.992], [2.63, 7.328, 5.39], [7.258, 7.895, 11.427], [10.372, 5.222, 15.565], [6.095, 4.151, 5.627], [6.873, 9.498, 11.195], [1.507, 3.139, 6.013], [9.418, 0.23, 5.844], [1.676, 8.129, 9.724], [2.141, 4.634, 5.774], [0.182, 6.115, 5.836], [6.118, 2.98, 9.999], [10.441, 2.784, 5.68], [6.279, 2.517, 5.817], [1.749, 6.162, 6.166], [7.219, 9.412, 6.695], [8.988, 1.961, 7.767], [1.973, 10.269, 11.304], [1.393, 2.299, 11.808], [2.459, 2.173, 5.116], [8.832, 9.543, 6.796], [7.656, 7.569, 12.869], [3.978, 8.767, 10.58], [8.503, 7.59, 10.379], [2.076, 7.741, 12.304], [9.32, 8.074, 6.4], [2.61, 7.685, 8.486], [4.846, 8.746, 6.157], [6.202, 2.205, 7.416], [6.778, 5.261, 6.617], [7.699, 0.331, 11.597], [9.443, 6.507, 6.772], [0.409, 1.116, 9.55], [5.055, 3.471, 12.357], [1.699, 2.822, 7.608], [9.465, 6.393, 8.403], [7.808, 2.2, 5.365], [8.194, 10.464, 14.632], [5.943, 7.04, 10.862], [3.26, 8.761, 5.933], [6.563, 10.5, 14.932], [5.09, 1.649, 5.1], [9.194, 1.832, 6.142], [2.904, 1.639, 9.716], [2.37, 8.691, 11.098], [9.324, 9.931, 8.295], [-0.071, 5.59, 10.864], [3.969, 6.852, 8.799], [2.619, 8.9, 7.411], [6.53, 4.688, 8.117], [8.512, 0.931, 10.323], [4.948, 3.64, 14.042], [3.077, 2.262, 8.244], [6.088, 8.315, 7.063], [6.265, 6.781, 6.573], [9.557, 6.484, 9.98], [0.753, 5.427, 16.906], [3.602, 1.123, 5.586], [9.478, 6.536, 15.287], [8.343, 5.433, 6.273], [1.749, 6.509, 7.774], [6.664, 1.518, 11.991], [8.55, 10.586, 12.951], [5.746, 3.326, 8.494], [9.426, 0.901, 8.977], [4.977, 7.736, 9.789], [5.972, 8.356, 8.696], [3.092, 10.142, 5.083], [4.138, 3.494, 8.344], [4.222, 8.751, 14.016], [0.485, 8.398, 21.548], [0.533, 10.149, 23.503], [9.558, 8.471, 18.0], [1.899, 10.147, 22.028], [2.699, 1.509, 18.464], [5.194, 6.381, 18.72], [7.148, 3.14, 22.047], [0.48, 8.268, 19.29], [5.737, 1.395, 21.558], [5.51, 1.475, 16.463], [7.817, 5.783, 17.489], [9.74, 4.891, 23.139], [9.438, 3.884, 15.625], [8.592, 10.145, 23.569], [0.916, 4.96, 19.02], [6.658, 7.116, 15.36], [8.259, 4.89, 21.76], [9.754, 3.798, 18.516], [7.148, 6.641, 22.046], [3.335, 10.145, 23.563], [8.594, 6.645, 23.568], [1.899, 3.146, 22.026], [7.139, 9.953, 19.962], [6.153, 8.213, 19.348], [6.65, 8.658, 17.442], [4.215, 8.732, 19.226], [7.151, 10.142, 22.042], [1.431, 10.124, 19.788], [4.155, 10.304, 16.383], [5.778, 3.141, 23.519], [5.732, 4.89, 21.56], [1.898, 6.647, 22.028], [3.014, 8.398, 21.744], [5.302, 0.876, 18.456], [8.263, 8.392, 21.755], [9.738, 8.393, 23.138], [8.287, 5.126, 19.249], [7.207, 3.257, 19.836], [5.734, 8.386, 21.56], [8.593, 3.14, 23.572], [9.74, 1.394, 23.137], [5.779, 6.639, 23.519], [3.344, 10.209, 18.212], [0.483, 4.896, 21.547], [7.248, 1.288, 19.224], [2.827, 4.998, 18.218], [9.942, 6.296, 19.444], [0.535, 3.146, 23.504], [9.282, 2.327, 16.934], [7.343, 1.784, 17.228], [4.481, 4.894, 23.141], [5.778, 10.143, 23.51], [3.387, 6.94, 18.309], [1.868, 6.766, 19.816], [3.016, 1.395, 21.742], [8.824, 9.158, 15.276], [4.481, 8.394, 23.141], [7.332, 6.732, 20.016], [0.814, 4.959, 14.258], [0.767, 1.494, 19.234], [3.012, 4.899, 21.745], [0.534, 6.645, 23.505], [8.325, 7.7, 16.613], [0.487, 1.4, 21.547], [4.483, 1.393, 23.139], [1.973, 8.551, 17.797], [1.566, 3.231, 19.927], [8.265, 1.393, 21.752], [5.326, 8.581, 15.578], [3.336, 3.146, 23.555], [3.336, 6.648, 23.56], [9.238, 1.218, 18.867], [5.701, 5.375, 16.574], [7.717, 5.71, 13.896], [9.706, 2.826, 13.136], [4.899, 3.236, 17.016], [4.412, 10.816, 12.806], [4.001, 7.26, 16.395], [4.558, 2.128, 14.599], [2.302, 5.026, 12.146], [8.964, 1.302, 15.132], [3.726, 4.646, 14.274], [0.59, 1.676, 17.15], [6.338, 4.127, 14.657], [2.446, 3.311, 16.159], [4.39, 3.4, 19.548], [1.853, 7.836, 14.958]]}, "run_times": ["melt and quench of 2 cells with the learned potential PET-MAD, 64 runs (160 atoms): 2,040 to 4,809 s each on 4 vCPUs (AMD EPYC, Intel Xeon).", "r²SCAN relaxation, 128 runs (160 atoms): 93 to 1,182 s each on 16 vCPUs (AMD EPYC, Intel Xeon).", "HSE06 single point, 4 runs (160 atoms): 399 to 710 s each on 16 vCPUs (AMD EPYC, Intel Xeon)."]}